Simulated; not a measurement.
{"formula": "C10H13N3O7", "space_group": "P2_1", "property": "band gap", "method": {"name": "HSE06, without phonons or spin–orbit coupling, but for the values that name the coupling", "program": "dft", "known_error": ""}, "notes": ["Coordinates of k are in the reciprocal axes of the conventional cell."], "values": {"band_gap_eV": 3.88, "gap_type": "direct", "valence_top_at": "zone-boundary point k = (0.5, 0, 0)", "conduction_bottom_at": "zone-boundary point k = (0.5, 0, 0)", "least_direct_gap_eV": 3.88, "band_gap_with_spin_orbit_eV": 3.88}, "structure": {"cell": {"a": 5.351, "b": 8.046, "c": 14.919, "beta": 96.64}, "sites": [["C", "2a", 0.0026, 0.0152, 0.1944], ["C", "2a", 0.0162, 0.938, 0.0385], ["C", "2a", 0.0965, 0.4286, 0.8826], ["C", "2a", 0.0755, 0.9234, 0.3557], ["C", "2a", 0.1122, 0.5, 0.7188], ["C", "2a", 0.1062, 0.7378, 0.3451], ["C", "2a", 0.2161, 0.1147, 0.1911], ["C", "2a", 0.2294, 0.0359, 0.0377], ["C", "2a", 0.2548, 0.5306, 0.2533], ["C", "2a", 0.3312, 0.1258, 0.1129], ["H", "2a", -0.0041, 0.5792, 0.54], ["H", "2a", 0.0566, 0.371, 1.0218], ["H", "2a", 0.1172, 0.8954, 0.4956], ["H", "2a", 0.1835, 0.4105, 0.5482], ["H", "2a", 0.1611, 0.6235, 0.6954], ["H", "2a", 0.0847, 0.4618, 0.2624], ["H", "2a", 0.2631, 0.3527, 0.8803], ["H", "2a", 0.2579, 0.9818, 0.3541], ["H", "2a", 0.2855, 0.4267, 0.7283], ["H", "2a", 0.2932, 0.1824, 0.2509], ["H", "2a", 0.4133, 0.4825, 0.2984], ["H", "2a", 0.2961, 0.5275, 0.1838], ["H", "2a", 0.4966, 0.2019, 0.1095], ["O", "2a", 0.032, 0.6354, 0.3953], ["O", "2a", 0.2676, 0.9588, 0.8908], ["O", "2a", 0.2203, 0.7047, 0.2729], ["O", "2a", 0.2608, 0.2517, 0.4112], ["O", "2a", 0.3334, 0.7791, 0.5821], ["O", "2a", 0.4753, 0.3478, 0.5327], ["O", "2a", 0.471, 0.6414, 0.046], ["N", "2a", -0.0022, 0.9547, 0.4459], ["N", "2a", 0.3498, 0.0456, 0.9554], ["N", "2a", 0.4659, 0.2915, 0.4531]], "relaxed_in": "r²SCAN+rVV10", "starting_structure": "a measured one from the Crystallography Open Database"}, "ground_state": {"method": "r²SCAN+rVV10", "program": "dft", "energy_above_hull_meV_per_atom": 411, "band_gap_eV": 2.53, "magnetic_order": "none"}, "notes_on_the_results": {"notes": ["The valence bands are as high at Γ, to within 0.01 eV.", "The conduction bands are as low at the zone-boundary point k = (0.5, 0, −0.5), to within 0.01 eV.", "Spin–orbit coupling doesn't change the gap in r²SCAN on this structure, and so is taken not to change HSE06's.", "The remaining notes are on the crystal's structure and ground state.", "Its volume ends 8% smaller than in the measured structure from which it began. The calculation leaves out thermal and zero-point expansion."]}, "run_times": {"this_property": ["HSE06 single point with band energies (66 atoms, 20 k-points, bands at 7 k-points): 70 s on 32 vCPUs (Intel Xeon).", "r²SCAN single point, 2 runs (66 atoms): 11 s (16 k-points) and 41 s (60 k-points) on 16 vCPUs (AMD EPYC).", "r²SCAN single point with band energies, 2 runs (66 atoms, 16 k-points): 34 s (bands at 41 k-points) and 41 s (bands at 67 k-points) on 16 vCPUs (AMD EPYC).", "r²SCAN+SOC single point with band energies (66 atoms, 16 k-points, with a search for the band edges over many further k-points): 2.7 min on 16 vCPUs (AMD EPYC).", "Together these used 1.9 vCPU-hours.", "Of these, the runs added for a study of the band edges with spin–orbit coupling (methods run: r²SCAN, r²SCAN+SOC) used 77 vCPU-minutes.", "A calculation may also rest on runs that weren't added for it."]}}